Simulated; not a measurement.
{"property": "adsorption energy", "adsorbate": "SiH3(NMe2)", "adsorbate_name": "(dimethylamino)silane", "adsorbate_formula": "C2H9NSi", "surface": "TiN(111), with a full layer of NH in the places of the next N", "series": ["Adsorption of the dimethylaminosilanes on TiN(111), with a full layer of NH in the places of the next N, changing the number of amino groups", "Adsorption of the monoaminosilanes on TiN(111), with a full layer of NH in the places of the next N, changing the amino group", "Adsorption of SiH3(NMe2) on NHx-ended nitrides, changing the nitride", "Adsorption of SiH3(NMe2) on TiN(111), changing how the surface is ended"], "definition": "The energy of the slab with one adsorbate, less those of the relaxed clean slab and the free adsorbate, so that a negative one means binding. It has no zero-point, thermal or spin–orbit term.", "method": "Plane-wave PAW DFT, with a dipole correction and Gaussian smearing of 0.2 eV, extrapolated to none. r²SCAN+rVV10 relaxed the slabs at a cutoff of 570 eV with a shifted 2×2 mesh, and their energies are single points with a shifted 3×3 mesh. rev-vdW-DF2 and vdW-DF2 each relaxed the lowest structure and its references again, with no search of its own (so a looser form may be lower in it) and with the slab scaled to its own lattice, at 510 eV (570 for vdW-DF2). The free adsorbate is in a box, at Γ with 0.01 eV of smearing, relaxed from a conformer that the learned potential OrbMol chose. The DFT code's cutoffs are the middle of a smooth edge, and its single points have its search for lower electronic states. The slab's runs have no spin.", "slab": "The slab was cut from the bulk crystal, with 7 atomic layers, of which 4 are Ti. The lowest 3 are held at the bulk's places. A held layer of O covers its back. Its cell has 48 Ti, 48 N, 12 H and 12 O, and one adsorbate on one side, which is 1.08 per nm².", "search": "The learned potential PET-MAD with D3 and another learned potential proposed poses from 240 starts and 48 further moves. DFT took a few steps in 10 trials, and went on to relax 4. The search was for the whole molecule, and didn't look for its reactions, whose products may lie much lower. Starts were put in contact, so a barrier may lie between the gas and a structure here.", "known_errors": "This sort of face wasn't checked against measurements. On others r²SCAN+rVV10 mostly bound small adsorbates too strongly, with mean errors of 23% for atoms, radicals and CO on bare metals, 31% for other molecules there and 41% on bare conducting compounds. Against the RPA on its own structures, on Cu, Ru, Mo and TiN, r²SCAN+rVV10 bound molecules more strongly by 0.42 eV on average (44%, in 38 cases), and atoms and radicals by 0.45 eV (12%, in 17). rev-vdW-DF2 did so by 21% and 13%. In 70 random cases, two searches that were at least as thorough as this one differed by over 0.05 eV in five (by up to 1.2 eV, or about 50%), and in a sixth only one of them found a minimum with the molecule whole. So a lower structure is missed in a few per cent or more. In 25 cases, 1.3 to 2 times the area moved the energy by 0.02 eV on average (1%), and 0.19 at most. On ten metallic faces two more held layers moved CO's and O's energies by 0.06 eV on average (2%), and by 0.13 at most.", "notes": ["The full, ordered layer is an idealised ending."], "adsorption_energy_eV": {"r²SCAN+rVV10": -0.48, "rev-vdW-DF2": -0.45, "vdW-DF2": -0.47}, "agreement": "The 3 functionals agree on the sign. They span 0.03 eV, or 6% of r²SCAN+rVV10's value.", "in_r²SCAN+rVV10": {"geometry": {"about": "A bond here is a distance within 0.4 Å of the sum of two covalent radii, or 0.3 Å with H.", "binding": "No atom of it is within bonding distance of the surface. It accepts 1 hydrogen bond.", "hydrogen_bonds_ang": [{"surface N–H···N": 2.17}], "height_of_its_lowest_N_over_the_outermost_N_ang": 3.19, "largest_move_in_the_slab_but_for_H_ang": {"Ti": 0.01}, "shortest_distance_to_its_periodic_images_ang": 5.77}, "parts_of_the_energy_eV": {"straining_the_slab": 0.01, "straining_the_adsorbate": 0.0, "between_its_periodic_images_without_the_slab": 0.0, "joining_the_two_in_those_shapes": -0.49}, "rVV10's_term_within_the_whole_eV": -0.33, "bader_charges_e": {"net_on_the_adsorbate's_atoms": 0.02, "at_its_closest_bonds_before_and_after": {"surface H (which had bonds to 1 N)": [0.35, 0.4], "adsorbate N (which had bonds to 2 C and 1 Si)": [-1.54, -1.54]}}, "dipole_of_the_free_adsorbate_debye": 1.03, "work_function_clean_and_covered_eV": [2.49, 2.41], "structure": {"about": "In Å, from the slab's nearest atom, with z along the outward normal.", "cell_ang": [[10.347, 0.0, 0.0], [-5.174, 8.961, 0.0], [0.0, 0.0, 31.0]], "adsorbate": ["Si 2.59 -3.19 2.58", "H 3.82 -3.81 2.02", "H 1.37 -3.79 1.99", "H 2.57 -3.48 4.05", "C 1.40 -0.72 2.30", "N 2.61 -1.52 2.18", "C 3.82 -0.74 2.35", "H 1.44 0.11 1.59", "H 1.28 -0.29 3.31", "H 0.52 -1.32 2.07", "H 3.83 0.09 1.63", "H 3.92 -0.31 3.36", "H 4.70 -1.36 2.15"], "nearest_atoms_of_the_slab": ["H 0.00 0.00 0.00", "H 5.27 0.00 0.00", "H 2.64 -1.54 0.01", "H 2.64 1.55 0.01", "H 2.64 -4.51 0.00", "H 0.06 -3.00 0.01", "H 5.21 -3.00 0.01", "N 0.05 0.02 -1.01", "N 5.23 0.02 -1.01", "N 2.64 1.51 -1.00", "N 2.64 -1.48 -1.01", "H 0.06 -5.96 0.01", "H 5.21 -5.96 0.01", "N 2.64 -4.47 -1.01", "N 0.06 -2.97 -1.00", "N 5.23 -2.97 -1.01", "H -2.54 -1.49 0.01", "Ti 3.50 0.02 -2.06"]}}, "as_the_other_functionals_relaxed_it": {"rev-vdW-DF2": {"lattice_longer_by_percent": 0.1, "distance_from_its_Si_to_H_ang": 2.99}, "vdW-DF2": {"lattice_longer_by_percent": 2.5, "distance_from_its_Si_to_H_ang": 3.09}}, "orbital_levels_from_the_vacuum_eV": {"about": "An empty level within 1.2 eV of the vacuum is left out.", "r²SCAN+rVV10": {"free_adsorbate": {"highest_filled": -5.36}}}, "runs_below": "They are those on the slab with its adsorbate, and any that ran out of memory. The references' had like inputs, and are left out with their warnings. The first steps were stopped after six on purpose, which the DFT code can call a failure.", "run_times": ["relaxations with a learned potential, and not DFT (133 atoms): 39 s on one shared H100.", "search for poses with the learned potential PET-MAD-S 1.6.0 and D3 (133 atoms): 1,528 s on 16 vCPUs (AMD EPYC).", "r²SCAN+rVV10 first steps from several poses in the DFT code, 3 runs (133 atoms): 575 to 1,322 s each on 8 vCPUs (AMD EPYC).", "r²SCAN+rVV10 relaxation, 4 runs (133 atoms): 127 to 889 s each on 8 vCPUs (AMD EPYC).", "run in the DFT code that needed more memory, 2 runs: 398 to 693 s each on 8 vCPUs (AMD EPYC).", "r²SCAN+rVV10 single point (133 atoms): 510 s on 16 vCPUs (AMD EPYC).", "r²SCAN+rVV10 single point, 2 runs (133 atoms): 515 to 591 s each on 8 vCPUs (AMD EPYC).", "rev-vdW-DF2 relaxation (133 atoms): 483 s on 8 vCPUs (AMD EPYC).", "rev-vdW-DF2 single point (133 atoms): 174 s on 8 vCPUs (AMD EPYC).", "vdW-DF2 relaxation (133 atoms): 884 s on 8 vCPUs (AMD EPYC).", "vdW-DF2 single point (133 atoms): 131 s on 16 vCPUs (AMD EPYC)."]}